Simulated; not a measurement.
{"formula": "TmTe", "space_group": "Fm-3m", "property": "relaxed structure and ground state", "method": {"name": "RPBE", "program": "dft", "in_general": "The crystal is relaxed with density functional theory in a plane-wave PAW code, using RPBE, a GGA functional, with spin. DFT starts from a learned potential's guess (PET-MAD or PET-OMat) where that lies near the starting structure, and from the starting structure too where the guess goes far. A few collinear magnetic orders are tried wherever a moment survives, and the relaxation keeps the starting symmetry unless such an order lowers it. All this is at 0 K, for perfectly ordered crystals, without zero-point energy, spin–orbit coupling, a Hubbard U or long-range dispersion forces.", "caveats": ["The formation energy may be measured from another state of elemental Tm than the real one, which is trivalent (Temmerman et al., arXiv:cond-mat/0610263). With 4f in the valence, our tests mostly made that metal partly or wholly divalent.", "The ground state's runs didn't search the filling of the open d or f shell, so a state of lower energy, perhaps with a gap, may have been missed.", "Its ground states have the 4f electrons of Tm in the valence, without multiplets, so a moment is a spin moment alone. The real Tm²⁺ ion also has a larger orbital moment."]}, "notes": ["The formation energy may be measured from another state of elemental Tm than the real one, which is trivalent (Temmerman et al., arXiv:cond-mat/0610263). With 4f in the valence, our tests mostly made that metal partly or wholly divalent."], "caution": "Some of these results are doubtful; see the notes after them.", "values": {"volume_Å3_per_atom": 32.75, "density_g_per_cm3": 7.52, "formation_energy_eV_per_atom": -1.514, "band_gap_eV": 0.0, "magnetic_order": "ferromagnetic", "net_spin_moment_μB_per_formula_unit": 1.09, "largest_atomic_spin_moment_μB": 1.13}, "structure": {"cell": {"a": 6.399}, "sites": [["Tm", "4a", 0, 0, 0], ["Te", "4b", 0.5, 0.5, 0.5]], "relaxed_in": "RPBE", "starting_structure": "a measured one from the Crystallography Open Database", "before_relaxation": {"space_group": "Fm-3m", "cell": {"a": 6.338}, "sites": [["Tm", "4a", 0, 0, 0], ["Te", "4b", 0.5, 0.5, 0.5]]}}, "measured": ["Measured at an unlisted temperature: a = 6.338 Å (Abdusalyamova et al., Journal of Alloys and Compounds 205, 107, 1994; COD 1539394). The relaxed volume is 2.9% larger."], "notes_on_the_results": {"notes": ["Relaxed TmTe: space group Fm-3m, 2 atoms in the primitive cell, 32.75 Å³ per atom, 7.52 g/cm³", "Neighbours: Tm has 6 Te at 3.20 Å [TmTe₆ octahedron]. Te has 6 Tm at 3.20 Å.", "DFT ends in this structure both from the starting structure and from a learned potential's guess.", "Formation energy: −1.514 eV per atom, from hcp Tm (space group P6_3/mmc, ferromagnetic in RPBE) and trigonal Te (space group P3_121).", "Tm's 4f electrons are in the valence, without spin–orbit coupling or multiplets, so its moment is a spin moment alone. The real Tm²⁺ ion also has a larger orbital moment.", "Magnetism: undecided, since the lowest states are too close to rank with confidence. One has opposed spins and no net moment, and the results here are for another, which is ferromagnetic, with a net moment of 1.09 μB per formula unit (μ₀M = 0.194 T). The pairs that Te bridges at over 140° are Tm–Te–Tm at 6.40 Å (180°). The moments within atomic spheres, whose radii are about 0.4 of each atom's shortest bond and so grow with it, are Tm 1.13 μB.", "This is the lowest state found from 13 collinear starts. On the structure relaxed from parallel spins, rougher runs with fewer k-points give the states these energies in meV per Tm, by the share of Tm–Tm pairs that are opposed: parallel, 0; 2/3 at 4.52 Å and none at 6.40 Å, +3.8; half at 4.52 Å and all at 6.40 Å, +4.4; 2/3 at 4.52 Å and 1/3 at 6.40 Å, +4.7. With each relaxed and with the full k-points, the best other state lies 3.0 meV per Tm higher. The list leaves out the state without moments, which lies at +353.", "Band gap (RPBE): none, so it is a metal. The density of states at the Fermi level, averaged over about 0.1 eV, is 2.13 per eV per atom. Its spin polarisation is 92%, in favour of the minority spin."]}, "run_times": {"this_calculation": ["The learned potential PET-OMat, first guess at the structure, which DFT may not use (2 atoms): 6 s on 4 vCPUs (AMD EPYC).", "RPBE single point, 16 runs: from 3 s (2 atoms, 6×6×6 k-mesh, spin-polarised) to 1.8 min (4 atoms, 512 k-points, spin-polarised, light settings) on 4 vCPUs (Intel Xeon), summing to 5.4 min.", "RPBE relaxation, 5 runs (2 atoms, spin-polarised): from 10 s (8×8×8 k-mesh, 3 steps) to 69 s (3,456 k-points, 3 steps) on 4 vCPUs (Intel Xeon), summing to 3.6 min.", "RPBE relaxation (4 atoms, 1,728 k-points, spin-polarised, 3 steps): 47 s on 16 vCPUs (Intel Xeon).", "RPBE single point with band energies (2 atoms, 3,456 k-points, bands at 132 k-points, spin-polarised): 19 s on 4 vCPUs (Intel Xeon).", "Together these used 50 vCPU-minutes."]}}